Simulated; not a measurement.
{"formula": "Ba2MgFeO6", "space_group": "Fm-3m", "property": "optical response and colour of a metal", "method": {"name": "r²SCAN+U (U = 2.5 eV on Fe)", "program": "dft", "known_error": "In our tests on 21 metals, its reflectance near 633 nm missed the measured one by 4 percentage points in the median, but by 19 to 28 in copper, TiN and AuAl₂, and in an earlier test by 38 in VN."}, "notes": ["The spectrum is that of independent particles, without local fields or spin–orbit coupling. The free electrons' damping isn't calculated, but taken as 0.1 eV. The transitions between bands are smeared by 0.1 eV, and their lifetimes, which would smooth peaks and dips, are left out.", "A reflectance is a flat surface's at normal incidence, and the colour is that of its mirror reflection in daylight. They and ε are means over polarisations. The film is free-standing and has that mean ε, and the sunlight is AM1.5G. The sphere is far smaller than the wavelength, and a value for a range is a mean over photon energy.", "These are the figures of the magnetic order that is given, and can change much with that order. The plasma energy and colour can be far off if the moments are false.", "The lowest plasmon is taken as the first energy at which ε₁ rises through zero with an ε₂ under 2, or under 5 if that zero is sharp. The strongest peak of energy loss can lie far higher.", "The remaining notes are on the crystal's structure and ground state.", "r²SCAN+U can choose the wrong magnetic order, or give one to a crystal that really has none."], "caution": "The crystal's structure or ground state is in some doubt; see the notes after the results.", "values": {"unscreened_plasma_energy_of_free_electrons_eV": 1.8, "lowest_plasmon_eV": 0.95, "interband_onset_eV": null, "width_of_clear_window_above_plasmon_eV": 0.0, "reflectance_percent": {"450 nm": 32, "550 nm": 35, "633 nm": 28, "650 nm": 26}, "permittivity_at_633_nm": {"ε1": 9.6, "ε2": 2.9}, "interband_ε2": {"0.5 eV": 7.1, "0.75 eV": 3.0, "1 eV": 0.88, "1.25 eV": 1.4, "1.5 eV": 0.2, "2 eV": 3.6, "3 eV": 3.8, "5 eV": 1.4}, "colour_CIELAB": {"L*": 64, "a*": -9, "b*": 4, "C*": 10}, "sunlight_absorbed_by_an_opaque_piece_percent": 74, "daylight_through_a_10_nm_film_percent": 47, "absorption_of_a_small_sphere_in_water_um2_per_um3": {"400 to 700 nm": 18, "700 to 1350 nm": 3.2}, "mean_interband_ε2_from_800_to_2500_nm": 2.0}, "structure": {"cell": {"a": 7.975}, "sites": [["Ba", "8c", 0.25, 0.25, 0.25], ["Mg", "4a", 0, 0, 0], ["Fe", "4b", 0.5, 0.5, 0.5], ["O", "24e", 0.2655, 0, 0]], "relaxed_in": "r²SCAN+U (U = 2.5 eV on Fe)", "starting_structure": "a calculated one from the Alexandria database"}, "ground_state": {"method": "r²SCAN+U", "program": "dft", "energy_above_hull_meV_per_atom": 100, "magnetic_order": "ferromagnetic"}, "notes_on_the_results": {"notes": ["With the transitions between bands, the lowest plasmon lies at 0.95 eV, where the mean ε₁ rises through zero and ε₂, with the free electrons' part, is 1.5.", "Up to 8 eV, the mean ε₂ of the transitions between bands has local peaks of 11 at 2.4 eV, 4.6 at 4.3 eV and 2.9 at 6.0 eV. It is already over 1 at 0.3 eV, the lowest energy that is looked at, so no onset is given. But it falls under 1 higher up. Counting only energies below 5 eV, it stays there longest from 1.31 eV, and that stretch ends at 1.71 eV. It is over 1 at the plasmon, so no clear window, in which it would stay under 1, opens there.", "Between 0.5 and 5 eV, a small sphere of it in water absorbs with its most prominent peak at 4.52 eV, where its cross-section for each volume is 53 μm² per μm³ and ε is 0.85 + 3.4i. The sphere's plasmon needs ε₁ near −3.5 and a small ε₂.", "The remaining notes are on the crystal's structure and ground state.", "The Fe ions lie on a symmetry axis and, by a rough count from the net moment, may have their d level partly filled. Uniform strains that split it led to no clearly lower state, but no run started from a Jahn–Teller distortion that alternates from ion to ion. So r²SCAN+U could have missed a gap that needs such a distortion, or an order of the orbitals or charges.", "The crystal comes out as a metal with its U, which suits insulators: a U favours moments, and an order of charges or orbitals that would open a gap can be missed."]}, "run_times": {"this_property": ["r²SCAN+U single point with independent-particle optics (10 atoms, 1,024 k-points, 99 bands, k·p interpolation between the k-points, spin-polarised): 67 s on 4 vCPUs (AMD EPYC)."]}}